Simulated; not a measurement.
{"series": "Guests put into the same voids of amorphous Ru₅₀Zr₅₀, in which only the guest changes", "guest": "Zn", "host": "amorphous Ru₅₀Zr₅₀", "what": "One extra Zn atom, put in turn into each cell's roomiest void and the roomiest that lies 4.5 Å or more from that, and the lowest way that was found out of the place in which it comes to rest. That can be the site of a host atom, which it has pushed away. These are single hops, often uphill or with neighbours moving too, and not a path across the film.", "method": "Plane-wave PAW DFT in our DFT code, in neutral cells at the host's own lattice, with a Gaussian smearing of 0.1 eV and no vibrational terms. r²SCAN relaxed the atoms to about 0.025 eV/Å, and ran climbing-image elastic bands to 0.06, at the one k-point (¼, ¼, ¼) and without the program's default test that a top has only one unstable direction. Its energies are single points with a search for lower electronic states, on a shifted 2×2×2 mesh, with a smooth cutoff centred on 510 eV, and are extrapolated to no smearing. PBEsol and RPBE have the same structures, scaled to the host's volume in that functional, with no relaxation or search of their own, so a very low barrier can come out negative. They start from r²SCAN's state, or for a foreign guest from V to Ni afresh, with a moment on it.", "search": "The learned potential PET-MAD-S 1.6 let the guest fall, up to six times, to any lower state that it found within 2 Å or behind a barrier under 0.3 eV. It then pulled it in up to 16 directions until it rested in a well 2 Å or more away, and relaxed up to six of those paths. r²SCAN ran up to four of the lowest. From r²SCAN's start, another learned potential then made bands to up to 32 points around the guest, and r²SCAN ran up to three of the lowest. Where r²SCAN met a lower start, both searches proposed again from there, for up to six rounds in all. r²SCAN's lowest band from the last start that moves the guest 1.8 Å or more is given, with any that ends in a well preferred. In 1 of the voids a like guest's result pointed to a much lower path or site, so its path, or its whole structure with this guest in its place, was tried too, with more rounds from any lower start. ", "definitions": "The solution energy is the cell's with the guest, less the host's and that of an atom of the guest's element. Where the host relaxed to a lower state once the guest was taken out, that state is the reference (host_settled_by_eV). The barrier is the path's top over its start, and the top over the element is the sum of those two. Any settling of the glass along the path counts in its top and end. An element's reference is its crystal, relaxed in each functional: hexagonal close-packed Zn. A rate is (kT/h) exp(−barrier/kT), with that prefactor assumed, for a guest that is already at the start. It ignores the hop back, and so is no rate of diffusion. Neighbours lie within 0.45 Å of the sum of the two covalent radii. Charges and volumes are Bader's, and are null where the program warned of unstable basins at or beside the guest, and for Be, whose charges proved erratic. Moments are Hirshfeld's, and in a host that is otherwise no magnet a small one on the cell alone may be an artefact. atoms_near lists those within 3.6 Å of the guest, by their x, y and z from it in Å. band is at the one k-point, and gives each image's distance of the guest from its start in Å, and its energy in eV. Of the other bands, an unfinished one was usually stopped as too high, so its top is no saddle, and one to no well ends under 0.05 eV below its top. band's_warnings are the program's own codes. estimated_change_at_a_relaxed_volume_eV comes from the pressures and the bulk modulus, and isn't included in any value.", "lab_check": "This missed its check. In 16 scored cases in glasses of metals alone, the main method's mean barrier was on average 48% from the measured activation energy of diffusion (Hahn et al., 1987; Dörner and Mehrer, 1991; Sharma et al., 1994; Faupel et al., 2003; Rigoni et al., 2024), and too low in all, where our mark was 20%. So these single hops' barriers and rates shouldn't be taken for those of long-range diffusion. Changes between guests in one glass were off by a mean of 0.18 eV, or 65% of their measured size, and 8 of the 8 over 0.3 eV had the right sign. Ag's mean barrier in CuZr was 32% over a doubtful measurement that we had set aside beforehand. No solution energy was checked.", "known_errors": "Sites differ, so in nitrides and carbides a case's mean solution energy has a standard error of about 0.24 eV (34% of its typical size), and its mean barrier one of 0.23 eV (18%). In other hosts those are 0.16 eV (26%) and 0.18 eV (16%). A missed path leaves a barrier too high, and a missed site leaves a solution energy too high and usually its barrier too low. A settling of the glass that no run exposed counts as binding, and leaves a solution energy too low. The later rounds of the search lowered the first round's top by over 0.1 eV in 161 of 791 voids. In 5% of hops the motion across the top is chiefly the host's, so the barrier of the guest's own step may differ. In 15 cases, a search twice as hard from another seed moved 90 solution energies by a mean of 0.24 eV (31% of their mean size): 22 down and 14 up by over 0.1 eV, and at worst by 2.0. It moved 88 barriers by a mean of 0.29 eV (22% of their mean size): 22 down and 24 up by over 0.1 eV, and at worst by 2.5. It moved those 15 cases' mean barriers by a mean of 0.16 eV (12% of their mean size). Going from the one k-point to the mesh moved 1309 barriers of voids and vacancies by a mean of 0.05 eV (5% of their mean size), and a 3×3×3 mesh then moved 16 voids' barriers by a mean of 0.02 eV (1% of their mean size). VASP's r²SCAN, on the same structures, differed from 23 barriers by a mean of 0.005 eV (0.5% of their mean size). The test of a top's order left 13 voids' barriers unchanged, 12 of them in metallic glasses. Three more, in trial cells of nitrides, gave no comparison, as the repeat found a lower start. No larger cell was tried.", "the_host": {"cells": "3 periodic cells with no surface, chosen from four or five for a low energy and no strong Bragg peak, though so small a cell can be partly ordered or demixed. Learned potentials quenched them from the melt (NEP89, under 1 GPa, at about 7 and 30 K/ps; PET-MAD-S 1.6 at about 50 K/ps). The learned PET-MAD-S 1.6 annealed each briefly and kept whichever of 570 or more local disturbances, swaps of unlike atoms among them, lowered it, and r²SCAN relaxed it to about zero stress. Such a glass can still settle further, and a deposited film can be more porous, less pure or crystalline.", "atoms_in_a_cell": {"Ru": 50, "Zr": 50}, "in_r²SCAN_without_spin": {"density_g_cm3": 8.82, "one_cell's_rough_bulk_modulus_GPa": 170, "states_at_the_Fermi_level_per_eV_and_atom": 0.71}}, "over_the_voids": {"solution_energy_eV": {"count": 6, "mean": {"r²SCAN": -0.2, "PBEsol": -0.23, "RPBE": -0.14}, "r²SCAN's_range": [-0.9, 0.28], "r²SCAN's_standard_error": 0.17, "methods'_agreement_beyond_0.05_eV": {"on_each_member's_sign": {"agree": 4, "disagree": 0, "too_close_to_tell": 2}, "on_each_pair's_order": {"agree": 14, "disagree": 0, "too_close_to_tell": 1}}}, "barrier_eV": {"count": 6, "mean": {"r²SCAN": 0.9, "PBEsol": 0.87, "RPBE": 0.82}, "r²SCAN's_range": [0.47, 1.63], "r²SCAN's_standard_error": 0.17, "methods'_agreement_beyond_0.05_eV": {"on_each_member's_sign": {"agree": 6, "disagree": 0}, "on_each_pair's_order": {"agree": 14, "disagree": 0, "too_close_to_tell": 1}}}, "top_over_the_element_eV": {"count": 6, "mean": {"r²SCAN": 0.7, "PBEsol": 0.64, "RPBE": 0.68}, "r²SCAN's_range": [0.22, 1.2], "r²SCAN's_standard_error": 0.15, "methods'_agreement_beyond_0.05_eV": {"on_each_member's_sign": {"agree": 6, "disagree": 0}, "on_each_pair's_order": {"agree": 15, "disagree": 0}}}}, "voids": [{"cell": 1, "took_the_site_of_a_host_atom": "Ru", "solution_energy_eV": {"r²SCAN": -0.43, "PBEsol": -0.61, "RPBE": -0.45}, "barrier_eV": {"r²SCAN": 1.63, "PBEsol": 1.82, "RPBE": 1.58}, "top_over_the_element_eV": {"r²SCAN": 1.2, "PBEsol": 1.21, "RPBE": 1.13}, "end_over_start_eV": {"r²SCAN": 1.19, "PBEsol": 1.48, "RPBE": 1.3}, "log10_of_the_hop's_rate_per_s": {"100 °C": {"r²SCAN": -9.1, "PBEsol": -11.7, "RPBE": -8.5, "spread": 3.2}, "400 °C": {"r²SCAN": 1.0, "PBEsol": -0.5, "RPBE": 1.3, "spread": 1.8}}, "in_r²SCAN": {"start's_distance_from_the_void_Å": 1.8, "at_the_start": {"neighbours": {"Ru": {"count": 4, "shortest_Å": 2.58, "mean_Å": 2.72}, "Zr": {"count": 6, "shortest_Å": 2.86, "mean_Å": 2.95}}, "charge_e": -0.41, "volume_Å³": 16.6, "moment_μB": 0.0, "atoms_near": "Ru -0.16 -2.48 0.70; Ru -2.26 0.82 -1.24; Ru 1.69 -0.89 2.01; Ru -0.64 2.74 0.09; Zr 0.72 1.63 2.23; Zr -2.62 0.07 1.28; Zr 0.85 2.00 -1.96; Zr 2.88 0.61 -0.16; Zr -1.94 -2.02 -1.07; Zr 1.03 -2.15 -1.92; Ru 2.68 -2.24 0.04; Zr -0.50 -1.28 3.32"}, "host_atoms_displaced_over_1_Å_at_the_start": {"Ru": 1}, "rise_in_the_cell's_pressure_on_insertion_GPa": 1.19, "estimated_change_at_a_relaxed_volume_eV": {"solution_energy": -0.05, "barrier": -0.04}, "at_the_top": {"neighbours": {"Ru": {"count": 4, "shortest_Å": 2.54, "mean_Å": 2.72}, "Zr": {"count": 5, "shortest_Å": 2.7, "mean_Å": 2.91}}, "charge_e": -0.35, "volume_Å³": 17.0, "moment_μB": 0.0, "atoms_near": "Ru 0.50 -0.57 2.42; Ru 0.99 -2.29 0.64; Zr -0.95 2.19 -1.26; Zr -0.83 -2.14 -1.47; Ru -1.72 -1.88 1.14; Zr 1.90 1.64 1.40; Ru -0.46 -0.06 -2.95; Zr 2.25 -1.10 -1.82; Zr -1.27 1.73 2.29; Ru 3.00 -0.65 0.94; Ru 3.11 1.47 -1.01"}, "moving_most_across_the_top": "the guest", "at_the_end": {"neighbours": {"Ru": {"count": 6, "shortest_Å": 2.58, "mean_Å": 2.66}, "Zr": {"count": 4, "shortest_Å": 2.66, "mean_Å": 2.71}}, "charge_e": -0.3, "volume_Å³": 13.5, "moment_μB": 0.0}, "jump_Å": 3.04, "neighbours_left_behind": 6, "other_atoms_that_moved_over_1_Å": ["Zr 1.4", "Zr 1.2", "Ru 1.1", "Ru 1.1"], "band": [[0.0, 0.0], [0.1, 0.4], [0.7, 1.22], [1.9, 1.62], [2.7, 1.47], [3.0, 1.41], [3.0, 1.26]], "other_bands'_tops_eV": ["1.98", "2.16", "2.81", "2.15 (unfinished)", "2.15 (unfinished)"], "moved_with_spin": false, "rise_in_the_cell's_pressure_from_start_to_top_GPa": 0.44}}, {"cell": 1, "solution_energy_eV": {"r²SCAN": -0.1, "PBEsol": -0.17, "RPBE": -0.07}, "barrier_eV": {"r²SCAN": 0.78, "PBEsol": 0.89, "RPBE": 0.75}, "top_over_the_element_eV": {"r²SCAN": 0.68, "PBEsol": 0.72, "RPBE": 0.68}, "end_over_start_eV": {"r²SCAN": 0.12, "PBEsol": 0.36, "RPBE": 0.24}, "log10_of_the_hop's_rate_per_s": {"100 °C": {"r²SCAN": 2.3, "PBEsol": 0.9, "RPBE": 2.7, "spread": 1.8}, "400 °C": {"r²SCAN": 7.3, "PBEsol": 6.5, "RPBE": 7.5, "spread": 1.0}}, "in_r²SCAN": {"start's_distance_from_the_void_Å": 0.7, "at_the_start": {"neighbours": {"Ru": {"count": 4, "shortest_Å": 2.57, "mean_Å": 2.78}, "Zr": {"count": 6, "shortest_Å": 2.69, "mean_Å": 2.82}}, "charge_e": -0.52, "volume_Å³": 15.9, "moment_μB": 0.0, "atoms_near": "Ru -0.41 -2.37 -0.92; Ru 0.02 1.00 2.39; Zr -0.32 2.66 0.16; Zr 2.45 0.69 0.89; Zr -1.49 -1.43 1.76; Zr 1.09 -0.64 -2.40; Zr -2.29 -0.46 -1.51; Ru -0.72 1.69 -2.27; Ru 1.95 1.77 -1.48; Zr 1.94 -2.63 0.75"}, "host_atoms_displaced_over_1_Å_at_the_start": {}, "rise_in_the_cell's_pressure_on_insertion_GPa": 1.33, "estimated_change_at_a_relaxed_volume_eV": {"solution_energy": -0.06, "barrier": -0.02}, "at_the_top": {"neighbours": {"Ru": {"count": 3, "shortest_Å": 2.39, "mean_Å": 2.73}, "Zr": {"count": 6, "shortest_Å": 2.64, "mean_Å": 2.89}}, "charge_e": -0.56, "volume_Å³": 17.5, "moment_μB": 0.0, "atoms_near": "Ru -1.29 -1.24 -1.58; Zr 1.65 2.05 0.24; Zr -2.29 -0.32 1.38; Zr 2.21 -1.46 0.72; Ru -0.72 2.11 1.64; Zr 0.26 0.76 -2.88; Zr 0.70 0.22 2.93; Ru 1.61 -1.70 -1.94; Zr -2.71 0.96 -1.53; Ru 0.60 -2.66 2.31"}, "moving_most_across_the_top": "the guest", "at_the_end": {"neighbours": {"Ru": {"count": 4, "shortest_Å": 2.39, "mean_Å": 2.65}, "Zr": {"count": 6, "shortest_Å": 2.6, "mean_Å": 2.94}}, "charge_e": -0.49, "volume_Å³": 15.9, "moment_μB": 0.0}, "jump_Å": 3.03, "neighbours_left_behind": 6, "other_atoms_that_moved_over_1_Å": ["Zr 1.6", "Ru 1.1"], "band": [[0.0, 0.0], [0.1, 0.07], [0.3, 0.15], [0.5, 0.28], [1.0, 0.62], [1.5, 0.84], [1.9, 0.77], [2.4, 0.51], [2.7, 0.3], [3.0, 0.19]], "other_bands'_tops_eV": ["0.85", "0.85", "1.29", "1.40 (unfinished)"], "proposed_paths_that_gave_no_band": 1, "moved_with_spin": false, "rise_in_the_cell's_pressure_from_start_to_top_GPa": 0.21}}, {"cell": 2, "barrier_eV": {"PBEsol": 0.5, "RPBE": 0.51}, "end_over_start_eV": {"RPBE": -0.84}, "log10_of_the_hop's_rate_per_s": {"100 °C": {"r²SCAN": 4.5, "PBEsol": 6.1, "RPBE": 6.0, "spread": 1.6}, "400 °C": {"r²SCAN": 8.5, "PBEsol": 9.4, "RPBE": 9.3, "spread": 0.9}}, "in_r²SCAN": {"start's_distance_from_the_void_Å": 1.0, "at_the_start": {"neighbours": {"Ru": {"count": 4, "shortest_Å": 2.45, "mean_Å": 2.72}, "Zr": {"count": 6, "shortest_Å": 2.69, "mean_Å": 2.93}}, "charge_e": -0.58, "volume_Å³": 16.5, "moment_μB": 0.0}, "host_atoms_displaced_over_1_Å_at_the_start": {"Zr": 1}, "rise_in_the_cell's_pressure_on_insertion_GPa": 1.58, "estimated_change_at_a_relaxed_volume_eV": {"solution_energy": -0.08, "barrier": 0.01}, "at_the_top": {"neighbours": {"Ru": {"count": 2, "shortest_Å": 2.44, "mean_Å": 2.56}, "Zr": {"count": 6, "shortest_Å": 2.65, "mean_Å": 2.8}}, "charge_e": -0.67, "volume_Å³": 16.6, "moment_μB": 0.0, "atoms_near": "Ru -1.80 1.16 -1.17; Zr 2.39 -0.70 0.90; Ru 0.05 -1.51 2.21; Zr -2.23 0.03 1.52; Zr 0.33 -2.69 -0.64; Zr 1.52 0.34 -2.31; Zr 0.22 1.68 2.29; Zr -0.06 3.02 -0.48; Ru 2.46 2.04 0.63; Ru -2.69 -1.54 -1.04; Ru -1.29 -0.65 -3.04"}, "moving_most_across_the_top": "the guest", "at_the_end": {"neighbours": {"Ru": {"count": 3, "shortest_Å": 2.44, "mean_Å": 2.56}, "Zr": {"count": 6, "shortest_Å": 2.71, "mean_Å": 2.84}}, "charge_e": -0.5, "volume_Å³": 15.6, "moment_μB": 0.0}, "jump_Å": 2.84, "neighbours_left_behind": 5, "other_atoms_that_moved_over_1_Å": ["Zr 2.1", "Ru 1.9"], "band": [[0.0, 0.0], [0.1, 0.22], [0.1, 0.61], [0.4], [1.0, 0.68], [1.0, 0.62], [1.3, 0.69], [2.1, 0.33], [2.8, -0.08], [2.9, -0.38], [2.8, -0.72]], "other_bands'_tops_eV": ["0.88", "0.94", "0.94", "1.40 (unfinished)", "1.66 (unfinished)"], "moved_with_spin": false, "rise_in_the_cell's_pressure_from_start_to_top_GPa": -0.06}}, {"cell": 2, "solution_energy_eV": {"r²SCAN": 0.28, "PBEsol": 0.3, "RPBE": 0.29}, "barrier_eV": {"r²SCAN": 0.76, "PBEsol": 0.63, "RPBE": 0.69}, "top_over_the_element_eV": {"r²SCAN": 1.04, "PBEsol": 0.92}, "log10_of_the_hop's_rate_per_s": {"100 °C": {"r²SCAN": 2.7, "PBEsol": 4.4, "RPBE": 3.5, "spread": 1.7}, "400 °C": {"r²SCAN": 7.5, "PBEsol": 8.4, "RPBE": 8.0, "spread": 0.9}}, "in_r²SCAN": {"start's_distance_from_the_void_Å": 1.3, "at_the_start": {"neighbours": {"Ru": {"count": 4, "shortest_Å": 2.6, "mean_Å": 2.76}, "Zr": {"count": 5, "shortest_Å": 2.67, "mean_Å": 2.87}}, "charge_e": -0.52, "volume_Å³": 17.0, "moment_μB": 0.0}, "host_atoms_displaced_over_1_Å_at_the_start": {"Zr": 1}, "rise_in_the_cell's_pressure_on_insertion_GPa": 1.45, "estimated_change_at_a_relaxed_volume_eV": {"solution_energy": -0.07, "barrier": 0.0}, "at_the_top": {"neighbours": {"Ru": {"count": 3, "shortest_Å": 2.49, "mean_Å": 2.62}, "Zr": {"count": 5, "shortest_Å": 2.59, "mean_Å": 2.76}}, "charge_e": -0.58, "volume_Å³": 16.3, "moment_μB": 0.0, "atoms_near": "Ru -1.56 -1.93 -0.22; Ru 1.84 1.20 1.26; Zr 0.09 -0.42 2.55; Zr -2.13 0.62 -1.37; Zr 1.64 1.22 -1.62; Ru 0.10 2.82 0.39; Zr 1.68 -2.31 0.09; Zr 0.54 -1.54 -2.70; Ru -3.29 0.11 1.23"}, "moving_most_across_the_top": "the guest", "jump_Å": 2.75, "neighbours_left_behind": 5, "other_atoms_that_moved_over_1_Å": ["Zr 1.4", "Zr 1.3"], "band": [[0.0, 0.0], [0.1, 0.12], [0.3, 0.19], [0.7, 0.5], [1.1, 0.67], [1.5, 0.74], [2.0, 0.53], [2.5, 0.23], [2.6, 0.39], [2.7, 0.46], [2.8, 0.56]], "band's_warnings": ["neb_end_point"], "other_bands'_tops_eV": ["0.75", "0.75", "0.86", "1.13", "0.86 (unfinished)"], "moved_with_spin": false, "rise_in_the_cell's_pressure_from_start_to_top_GPa": -0.03}}, {"cell": 3, "solution_energy_eV": {"r²SCAN": -0.9, "PBEsol": -0.96, "RPBE": -0.77}, "barrier_eV": {"r²SCAN": 1.12, "PBEsol": 1.02, "RPBE": 0.99}, "top_over_the_element_eV": {"r²SCAN": 0.22, "PBEsol": 0.06, "RPBE": 0.21}, "end_over_start_eV": {"r²SCAN": -0.01, "PBEsol": -0.16, "RPBE": -0.07}, "log10_of_the_hop's_rate_per_s": {"100 °C": {"r²SCAN": -2.3, "PBEsol": -0.9, "RPBE": -0.5, "spread": 1.8}, "400 °C": {"r²SCAN": 4.8, "PBEsol": 5.5, "RPBE": 5.7, "spread": 0.9}}, "in_r²SCAN": {"start's_distance_from_the_void_Å": 0.2, "at_the_start": {"neighbours": {"Ru": {"count": 4, "shortest_Å": 2.46, "mean_Å": 2.54}, "Zr": {"count": 6, "shortest_Å": 2.74, "mean_Å": 2.86}}, "charge_e": -0.38, "volume_Å³": 14.3, "moment_μB": 0.0, "atoms_near": "Ru -1.97 0.07 -1.47; Ru 2.13 -1.29 -0.01; Ru 1.15 1.18 1.93; Ru -0.95 -2.48 0.25; Zr -0.76 2.63 0.16; Zr 0.55 -1.52 2.26; Zr -2.53 -0.51 1.04; Zr -0.01 -1.85 -2.11; Zr 2.30 1.53 -0.58; Zr -0.11 1.37 -2.90; Ru 2.23 -0.48 -2.60"}, "host_atoms_displaced_over_1_Å_at_the_start": {"Ru": 6, "Zr": 1}, "rise_in_the_cell's_pressure_on_insertion_GPa": 0.83, "estimated_change_at_a_relaxed_volume_eV": {"solution_energy": -0.02, "barrier": 0.0}, "at_the_top": {"neighbours": {"Ru": {"count": 2, "shortest_Å": 2.45, "mean_Å": 2.51}, "Zr": {"count": 5, "shortest_Å": 2.71, "mean_Å": 2.82}}, "charge_e": -0.62, "volume_Å³": 18.3, "moment_μB": 0.0, "atoms_near": "Ru 2.27 0.37 0.82; Ru -0.49 -0.20 -2.52; Zr -1.69 -1.91 -0.92; Zr 0.29 2.36 -1.40; Zr -1.87 1.84 0.98; Zr 1.36 -2.35 0.90; Zr 0.03 0.08 2.98; Ru 0.90 2.45 2.00; Zr 3.02 0.64 -1.81"}, "moving_most_across_the_top": "the guest", "at_the_end": {"neighbours": {"Ru": {"count": 1, "shortest_Å": 2.64, "mean_Å": 2.64}, "Zr": {"count": 7, "shortest_Å": 2.76, "mean_Å": 2.95}}, "charge_e": -0.81, "volume_Å³": 20.0, "moment_μB": 0.0}, "jump_Å": 2.73, "neighbours_left_behind": 6, "other_atoms_that_moved_over_1_Å": ["Ru 1.8", "Zr 1.5", "Ru 1.2", "Ru 1.1"], "band": [[0.0, 0.0], [0.1, 0.03], [0.2, 0.08], [0.5, 0.33], [1.2, 0.78], [1.8], [2.2, 0.85], [2.4, 0.27], [2.6, 0.01], [2.7, 0.01]], "other_bands'_tops_eV": ["0.98", "0.98", "1.13", "1.15 (unfinished)", "1.75 (unfinished)"], "moved_with_spin": false, "rise_in_the_cell's_pressure_from_start_to_top_GPa": 0.02}}, {"cell": 3, "solution_energy_eV": {"r²SCAN": 0.0, "PBEsol": -0.04, "RPBE": 0.08}, "barrier_eV": {"r²SCAN": 0.47, "PBEsol": 0.35, "RPBE": 0.4}, "top_over_the_element_eV": {"r²SCAN": 0.48, "PBEsol": 0.31, "RPBE": 0.49}, "end_over_start_eV": {"r²SCAN": 0.31, "PBEsol": 0.12, "RPBE": 0.22}, "log10_of_the_hop's_rate_per_s": {"100 °C": {"r²SCAN": 6.5, "PBEsol": 8.1, "RPBE": 7.4, "spread": 1.6}, "400 °C": {"r²SCAN": 9.6, "PBEsol": 10.5, "RPBE": 10.1, "spread": 0.9}}, "in_r²SCAN": {"start's_distance_from_the_void_Å": 0.9, "at_the_start": {"neighbours": {"Ru": {"count": 3, "shortest_Å": 2.45, "mean_Å": 2.63}, "Zr": {"count": 6, "shortest_Å": 2.64, "mean_Å": 2.86}}, "charge_e": -0.56, "volume_Å³": 16.6, "moment_μB": 0.0, "atoms_near": "Ru -0.37 -2.42 -0.05; Ru -2.04 -0.59 -1.33; Zr 0.05 1.49 2.18; Zr -0.84 2.17 -1.41; Zr 2.47 0.91 -0.97; Zr 1.71 -1.67 1.52; Ru -2.38 1.55 0.70; Zr -2.09 -1.22 1.86; Zr 0.17 -0.60 -3.03; Ru 2.54 1.16 1.64; Ru 1.44 3.23 -0.46"}, "host_atoms_displaced_over_1_Å_at_the_start": {"Zr": 1}, "rise_in_the_cell's_pressure_on_insertion_GPa": 1.1, "estimated_change_at_a_relaxed_volume_eV": {"solution_energy": -0.04, "barrier": 0.02}, "at_the_top": {"neighbours": {"Ru": {"count": 5, "shortest_Å": 2.56, "mean_Å": 2.84}, "Zr": {"count": 4, "shortest_Å": 2.64, "mean_Å": 2.73}}, "charge_e": -0.33, "volume_Å³": 15.6, "moment_μB": 0.0}, "moving_most_across_the_top": "the guest", "at_the_end": {"neighbours": {"Ru": {"count": 4, "shortest_Å": 2.61, "mean_Å": 2.78}, "Zr": {"count": 6, "shortest_Å": 2.68, "mean_Å": 2.86}}, "charge_e": -0.4, "volume_Å³": 16.0, "moment_μB": 0.0}, "jump_Å": 2.18, "neighbours_left_behind": 4, "other_atoms_that_moved_over_1_Å": ["Zr 1.4", "Zr 1.3", "Zr 1.0"], "band": [[0.0, 0.0], [0.2, 0.07], [0.2, 0.16], [0.6, 0.26], [1.3, 0.55], [1.9, 0.42], [2.2, 0.35]], "other_bands'_tops_eV": ["0.55", "1.03", "1.12", "0.94 (unfinished)", "1.13 (unfinished)", "2.29 (unfinished)"], "moved_with_spin": false, "rise_in_the_cell's_pressure_from_start_to_top_GPa": -0.33}}], "run_times": ["a search for paths on the learned potential PET-MAD-S 1.6 (101 atoms): 2,885 s on 16 vCPUs (Intel Xeon).", "r²SCAN relaxations and elastic bands in our DFT code, for a guest in a void, 18 runs (101 atoms): 32 to 209 s each on one H100.", "searches for saddles and their ends with a learned potential, and not DFT, 8 runs (101 atoms): 41 to 198 s each on one shared H100.", "searches for lower electronic states, and single points in r²SCAN, PBEsol and RPBE, in our DFT code, 7 runs (100 to 101 atoms): 48 to 171 s each on one H100.", "a search for paths on the learned potential PET-MAD-S 1.6, 3 runs (101 atoms): 1,081 to 1,705 s each on 4 vCPUs (AMD EPYC, Intel Xeon).", "r²SCAN relaxation of an element's crystal in our DFT code (2 atoms): 9 s on 8 vCPUs (AMD EPYC).", "PBEsol relaxation of an element's crystal in our DFT code (2 atoms): 6 s on 8 vCPUs (AMD EPYC).", "RPBE relaxation of an element's crystal in our DFT code (2 atoms): 7 s on 8 vCPUs (AMD EPYC).", "searches for lower electronic states, and single points in r²SCAN, PBEsol and RPBE, in our DFT code, 2 runs (100 atoms): 42 to 43 s each on one H200."]}